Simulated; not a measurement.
{"series": "Mo through openings in monolayer 1T-PtS₂", "what_changes": "the opening", "about": "These values are gathered from the members' own records, and the series may have further members that aren't given here. A pair of members is compared in the methods that have both. The methods disagree on it if two put it in opposite orders, each by more than any stated margin, and it's otherwise too close to tell if one is within that margin. Signs are counted likewise. A percentage is null where the mean size is within the margin. Agreement between methods doesn't show that they're right.", "quantities": [{"quantity": "the barrier for one neutral atom to pass through, from where it lands on the upper face (0 where it falls into the opening; a low one can hide a deep trap, as it leaves out the energy to get away), in eV", "methods_and_checks": ["Plane-wave PAW DFT in our DFT code, on a neutral, free-standing sheet. r²SCAN+rVV10 (in TaS₂ and NbS₂, rev-vdW-DF2) relaxed the minima and paths, which the learned potential PET-MAD-S 1.6 proposed, and the other functionals are single points at its structures. The barriers are unchecked, as we found no measured one for a metal's passage through a known opening. Against related measurements, mostly on supported sheets or bulk crystals, r²SCAN+rVV10 missed two of our marks. Taking a top under the free atom's energy plus 0.3 eV as passable, it gave 4 of 5 reported outcomes (3 of them inferred with DFT's help), but not the only one that was blocked, Au at bilayer silica. For K on graphene it gave a binding 46% (0.46 eV) stronger, and a height just over 7% lower, than those on graphite, against marks of 25% and 7%. It met our marks on 6 bond lengths in graphene's holes (1.2% off on average; 4 are EXAFS fits of N-doped carbon powders) and on adatoms' sites and magnetism (5 of 6 right, but not Co's site). The search can miss a lower path or minimum. A second one, with other random starts and twice the effort, moved 5 of 58 random cases' barriers by over 0.1 eV: one down by 0.4 eV (53%), and four up by 8 to 14%. Another learned potential led DFT to a barrier over 0.1 eV lower in 2 of 27 (by 4 to 5%), and to such a deeper minimum in 1 of 28 (by 7% of its binding). Cells about twice as large moved 10 barriers by 0.05 eV on average (1.5% of their mean, but 45% of the smallest), and their binding energies by up to 7%, though the cases that depend most on the k-mesh weren't among them. In 4 cases VASP, on the same structures, differed by up to 0.02 eV in the barrier (at most 8%) and up to 0.13 eV in the binding energy (29% of that one)."], "members": [{"member": "no defect", "note": "From above the atom can stop at a height of 2.5 Å, but a way that never rises more than 0.1 eV above that leads on to a minimum that is 2.27 eV lower, in r²SCAN+rVV10 on the coarser k-mesh. So that minimum is taken as the landing.", "r²SCAN+rVV10": 1.86, "HSE06+rVV10": 1.6, "rev-vdW-DF2": 1.71, "RPBE": 1.84}, {"member": "one S vacancy in the upper face", "note": "A trap lies on the path, out of which the atom has to climb about 2.7 eV in r²SCAN+rVV10, more than the barrier from above. On the way from below the atom meets a trap, out of which it has to climb about 3.6 eV in r²SCAN+rVV10, more than the barrier from that side. In r²SCAN+rVV10 the cell's moment is 2 μB at the upper landing and 0 at the top, so the barrier assumes that the spin changes freely on the way.", "r²SCAN+rVV10": 1.85, "HSE06+rVV10": 2.22, "rev-vdW-DF2": 1.23, "RPBE": 1.36}, {"member": "two S vacancies, one in each face and as close as they can be", "note": "A trap lies on the path, out of which the atom has to climb about 1.7 eV in r²SCAN+rVV10, more than the barrier from above. A negative barrier means that those single points put the top's structure under the landing's, so that they show no barrier at that structure. ", "r²SCAN+rVV10": 0.01, "HSE06+rVV10": -0.01, "rev-vdW-DF2": 0.01, "RPBE": 0.02}], "agreement": {"margin": 0.1, "all methods": {"on_each_member's_sign": {"agree": 2, "disagree": 0, "too_close_to_tell": 1}, "on_each_pair's_order": {"agree": 2, "disagree": 1}}, "HSE06+rVV10 against r²SCAN+rVV10": {"on_each_member's_sign": {"agree": 2, "disagree": 0, "too_close_to_tell": 1}, "on_each_pair's_order": {"agree": 2, "disagree": 0, "too_close_to_tell": 1}, "mean_difference": 0.03, "mean_absolute_difference_as_percent_of_the_mean_size": 17.5, "mean_absolute_difference_in_changes_between_members_as_percent_of_their_mean_size": 34.1}, "rev-vdW-DF2 against r²SCAN+rVV10": {"on_each_member's_sign": {"agree": 2, "disagree": 0, "too_close_to_tell": 1}, "on_each_pair's_order": {"agree": 2, "disagree": 0, "too_close_to_tell": 1}, "mean_difference": -0.257, "mean_absolute_difference_as_percent_of_the_mean_size": 20.7, "mean_absolute_difference_in_changes_between_members_as_percent_of_their_mean_size": 33.5}, "RPBE against r²SCAN+rVV10": {"on_each_member's_sign": {"agree": 2, "disagree": 0, "too_close_to_tell": 1}, "on_each_pair's_order": {"agree": 2, "disagree": 0, "too_close_to_tell": 1}, "mean_difference": -0.167, "mean_absolute_difference_as_percent_of_the_mean_size": 14.0, "mean_absolute_difference_in_changes_between_members_as_percent_of_their_mean_size": 27.0}}}, {"quantity": "the atom's binding energy in the deepest minimum that was found at the opening with the sheet's atoms in their places, from the free atom (positive where it binds), in eV", "methods_and_checks": ["Plane-wave PAW DFT in our DFT code, on a neutral, free-standing sheet. r²SCAN+rVV10 (in TaS₂ and NbS₂, rev-vdW-DF2) relaxed the minima and paths, which the learned potential PET-MAD-S 1.6 proposed, and the other functionals are single points at its structures. The barriers are unchecked, as we found no measured one for a metal's passage through a known opening. Against related measurements, mostly on supported sheets or bulk crystals, r²SCAN+rVV10 missed two of our marks. Taking a top under the free atom's energy plus 0.3 eV as passable, it gave 4 of 5 reported outcomes (3 of them inferred with DFT's help), but not the only one that was blocked, Au at bilayer silica. For K on graphene it gave a binding 46% (0.46 eV) stronger, and a height just over 7% lower, than those on graphite, against marks of 25% and 7%. It met our marks on 6 bond lengths in graphene's holes (1.2% off on average; 4 are EXAFS fits of N-doped carbon powders) and on adatoms' sites and magnetism (5 of 6 right, but not Co's site). The search can miss a lower path or minimum. A second one, with other random starts and twice the effort, moved 5 of 58 random cases' barriers by over 0.1 eV: one down by 0.4 eV (53%), and four up by 8 to 14%. Another learned potential led DFT to a barrier over 0.1 eV lower in 2 of 27 (by 4 to 5%), and to such a deeper minimum in 1 of 28 (by 7% of its binding). Cells about twice as large moved 10 barriers by 0.05 eV on average (1.5% of their mean, but 45% of the smallest), and their binding energies by up to 7%, though the cases that depend most on the k-mesh weren't among them. In 4 cases VASP, on the same structures, differed by up to 0.02 eV in the barrier (at most 8%) and up to 0.13 eV in the binding energy (29% of that one)."], "members": [{"member": "no defect", "note": "In its deepest minimum the guest has taken the site of one Pt, which it has pushed 1.9 Å away. That minimum still counts, as that atom keeps at least half of its bonds.", "r²SCAN+rVV10": 4.12, "HSE06+rVV10": 3.81, "rev-vdW-DF2": 4.89, "RPBE": 3.89}, {"member": "one S vacancy in the upper face", "note": "In r²SCAN+rVV10 a minimum with an atom of the sheet out of its place lies 1.7 eV deeper. In its deepest minimum the guest has taken the site of one Pt, which it has pushed 1.9 Å away. That minimum still counts, as that atom keeps at least half of its bonds.", "r²SCAN+rVV10": 4.09, "HSE06+rVV10": 3.99, "rev-vdW-DF2": 4.66, "RPBE": 3.65}, {"member": "two S vacancies, one in each face and as close as they can be", "note": "In r²SCAN+rVV10 a minimum with an atom of the sheet out of its place lies 1.48 eV deeper. In its deepest minimum the guest has taken the site of one Pt, which it has pushed 2.0 Å away. That minimum still counts, as that atom keeps at least half of its bonds. ", "r²SCAN+rVV10": 4.6, "HSE06+rVV10": 4.5, "rev-vdW-DF2": 5.08, "RPBE": 4.1}], "agreement": {"margin": 0.1, "all methods": {"on_each_member's_sign": {"agree": 3, "disagree": 0}, "on_each_pair's_order": {"agree": 2, "disagree": 1}}, "HSE06+rVV10 against r²SCAN+rVV10": {"on_each_member's_sign": {"agree": 3, "disagree": 0}, "on_each_pair's_order": {"agree": 2, "disagree": 0, "too_close_to_tell": 1}, "mean_difference": -0.17, "mean_absolute_difference_as_percent_of_the_mean_size": 4.0, "mean_absolute_difference_in_changes_between_members_as_percent_of_their_mean_size": 41.2}, "rev-vdW-DF2 against r²SCAN+rVV10": {"on_each_member's_sign": {"agree": 3, "disagree": 0}, "on_each_pair's_order": {"agree": 2, "disagree": 0, "too_close_to_tell": 1}, "mean_difference": 0.607, "mean_absolute_difference_as_percent_of_the_mean_size": 14.2, "mean_absolute_difference_in_changes_between_members_as_percent_of_their_mean_size": 56.9}, "RPBE against r²SCAN+rVV10": {"on_each_member's_sign": {"agree": 3, "disagree": 0}, "on_each_pair's_order": {"agree": 2, "disagree": 0, "too_close_to_tell": 1}, "mean_difference": -0.39, "mean_absolute_difference_as_percent_of_the_mean_size": 9.1, "mean_absolute_difference_in_changes_between_members_as_percent_of_their_mean_size": 52.9}}}]}